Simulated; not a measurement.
{"material": "amorphous Si₂₁Ge₁₅Te₅₆Se₈", "nominal_atomic_percent": {"Ge": 15.0, "Se": 8.0, "Si": 21.0, "Te": 56.0}, "how_its_cells_were_made": "A learned potential (a NEP) cooled 6 melts of about 100 atoms (starting temperature 1200 K) at 0.7 K/ps, under 0.3 GPa, and another, PET-MAD, annealed them. VASP, in r²SCAN+rVV10 without spin, then relaxed each glass's atoms and volume at 0 K. The melts were cooled under a load, which was chosen to bring six trial glasses near their measured densities. So fast a quench leaves more disorder than a real glass has, and the composition may really crystallise or unmix.", "cell": "Number 2 of 6. One cell's values scatter about the glass's.", "atoms_in_the_cell": {"Ge": 15, "Se": 8, "Si": 21, "Te": 56}, "structure": {"method": "A learned potential's quench, last relaxed in r²SCAN+rVV10 by our DFT code.", "cubic_cell_side_angstrom": 14.871, "positions_angstrom": {"Ge": [[5.33, 3.3, 8.21], [6.36, 11.37, 7.79], [0.54, 3.55, 14.15], [0.97, 14.25, 0.66], [1.8, 7.74, 9.37], [14.17, 14.14, 11.02], [1.73, 6.09, 3.07], [2.2, 14.3, 2.88], [0.35, 11.13, 3.04], [6.65, 5.64, 0.54], [6.93, 8.04, 12.07], [2.85, 9.95, 6.44], [2.31, 12.73, 8.21], [5.92, 14.55, 14.19], [3.21, 6.13, 6.58]], "Se": [[5.08, 2.03, 10.38], [11.39, 7.19, 12.03], [6.92, 4.14, 2.55], [14.18, 0.56, 4.57], [4.26, 12.2, 6.67], [13.94, 13.29, 8.8], [3.91, 13.46, 10.2], [11.14, 5.53, 8.72]], "Si": [[9.72, 8.07, 4.02], [4.24, 7.78, 9.67], [2.69, 10.82, 2.52], [3.0, 6.45, 14.34], [9.76, 11.1, 5.85], [8.31, 12.7, 13.1], [11.98, 5.23, 13.12], [12.21, 11.8, 9.06], [9.27, 2.38, 6.82], [0.47, 2.23, 3.42], [1.16, 14.14, 5.03], [11.51, 11.89, 11.31], [9.88, 4.71, 13.94], [2.48, 14.56, 11.74], [8.37, 5.27, 4.08], [7.65, 2.52, 0.98], [5.29, 0.18, 9.13], [9.93, 6.14, 10.56], [14.14, 9.25, 10.69], [10.46, 9.83, 2.61], [11.64, 3.41, 9.4]], "Te": [[13.08, 10.43, 12.69], [5.05, 7.99, 7.27], [4.28, 12.78, 2.65], [2.98, 1.84, 3.42], [10.11, 2.63, 0.46], [0.32, 11.81, 5.65], [14.1, 8.76, 3.37], [3.59, 9.04, 3.98], [2.84, 10.36, 0.03], [1.54, 10.22, 10.18], [0.85, 1.38, 10.8], [13.39, 2.53, 7.89], [4.97, 9.7, 11.08], [7.84, 0.23, 12.46], [9.89, 12.62, 0.21], [8.68, 4.27, 11.76], [11.48, 2.42, 5.65], [9.58, 1.9, 9.26], [6.0, 11.96, 13.82], [2.86, 4.32, 8.38], [1.14, 8.19, 14.49], [10.24, 8.68, 6.41], [12.37, 8.89, 1.26], [5.59, 5.91, 10.81], [10.55, 12.86, 7.51], [6.83, 0.3, 1.75], [14.37, 1.7, 1.09], [5.0, 7.67, 0.44], [14.72, 4.47, 4.25], [8.5, 10.41, 1.15], [3.61, 0.86, 13.65], [11.21, 11.83, 3.92], [9.24, 1.57, 3.65], [6.09, 3.47, 14.07], [12.72, 3.26, 11.71], [10.77, 5.8, 3.58], [2.52, 4.45, 0.97], [8.18, 7.68, 9.64], [7.43, 13.83, 8.83], [12.69, 9.38, 8.64], [13.7, 5.54, 0.03], [4.74, 0.89, 6.7], [7.36, 11.47, 5.26], [8.92, 6.79, 0.11], [4.01, 5.19, 4.36], [0.96, 7.39, 6.86], [8.02, 0.35, 5.93], [14.73, 6.8, 10.82], [0.91, 12.71, 12.51], [11.77, 14.3, 12.07], [13.86, 12.51, 1.38], [3.21, 5.12, 12.2], [7.24, 7.54, 3.86], [1.94, 0.49, 7.18], [9.09, 11.12, 11.29], [7.85, 4.52, 6.42]]}}, "density": {"method": "The volume that VASP's r²SCAN+rVV10 gave after the learned potential's quench.", "known_error": "It was about 4% under the measured density in 32 chalcogenide glasses and films.", "g_per_cm3": 4.78}, "thermal_conductivity": {"method": "Calculated by the harmonic theory of Allen and Feldman, in r²SCAN+rVV10 without spin, by our plane-wave PAW DFT code. That relaxed the cell's atoms again at its volume, to 0.003 eV/Å, and found its force constants by perturbation theory, at 300 eV and Γ. They were interpolated to 4×4×4 wavevectors, with the long-ranged forces of the Born charges. A mode's diffusivity sums its couplings to the others by the heat flux, and we gave that sum's delta function a Gaussian's standard deviation of 0.34 meV, which is four spacings of the lower half of the modes. The modes have Bose–Einstein statistics, and the structure is frozen at every temperature. Anharmonicity, the long free paths of sound waves, any electrons' heat and a film's interfaces are left out.", "known_error": "It usually reads low, and it failed its check on changes. For about 35 chalcogenide glasses and films at room temperature, it gave a median of about 0.75 of the measured value, and 0.6 to 1.15 for eight in ten. Most bulk selenides read about 0.7, as did Ge₂Sb₂Te₅, the best-measured film, while one laboratory's films and two Te-rich glasses mostly read high. It followed the changes among bulk Ge–Ga–Se glasses, but among like tellurides it did worse than assuming none. Other temperatures are unchecked, and many such glasses soften or crystallise below 600 K.", "at_300_k_w_per_m_k": 0.127, "along_x_y_and_z_at_300_k_w_per_m_k": [0.122, 0.128, 0.131], "by_temperature_w_per_m_k": {"100 K": 0.118, "150 K": 0.123, "200 K": 0.125, "250 K": 0.126, "300 K": 0.127, "400 K": 0.128, "500 K": 0.128, "600 K": 0.129}}, "dielectric_response": {"method": "Perturbation theory in r²SCAN+rVV10 by our DFT code, on one shifted k-point, with the ions' part from the harmonic modes at Γ. One soft mode can dominate that part in a cell.", "known_error": "These weren't checked against measurements, and defect levels in a quenched cell's gap can inflate them. In 99 chalcogenide cells the electronic constant was a median 6% above that of a method in VASP, and the static one 9%. In this cell, the program warned that the k-points may be too few for this response.", "electronic_dielectric_constant": 10.4, "static_dielectric_constant": 14.9, "mean_born_charges_e": {"Ge": 1.84, "Se": -1.68, "Si": 2.0, "Te": -1.0}}, "run_times": ["r²SCAN+rVV10 relaxation, perturbation theory with a field and Allen–Feldman sums in our DFT code (100 atoms): 1,209 s on 16 vCPUs (AMD EPYC)."]}